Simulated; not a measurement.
{"formula": "K2ZrSi3O9", "space_group": "P6_3/m", "property": "point defect", "of": {"defect": "N on O's site", "site": ["O", "6h", 0.4841, 0.3949, 0.25]}, "method": {"name": "HSE06 supercell at one k-point, with the atoms held where r²SCAN left them after a search in PBEsol, and corrected for its size", "program": "VASP 6.6.1, with our DFT code for the band gap and the permittivities, and pydefect 0.10.1 for the correction"}, "notes": ["Only the nearest neighbours are listed, so longer bonds may be left out.", "The remaining notes are on the crystal's structure and ground state.", "The gap in r²SCAN is typically 20 to 30% too narrow, by our tests."], "caution": "Some of these results are doubtful; see the notes after them.", "structure": {"cell": {"a": 6.927, "c": 10.242}, "sites": [["K", "4f", "1/3", "2/3", 0.0547], ["Zr", "2b", 0, 0, 0], ["Si", "6h", 0.3859, 0.1241, 0.25], ["O", "6h", 0.4841, 0.3949, 0.25], ["O", "12i", 0.0161, 0.7611, 0.6167]], "relaxed_in": "r²SCAN", "starting_structure": "a measured one from the Crystallography Open Database"}, "values": {"host_band_gap_eV": 6.68, "stable_charges": [0, -1], "further_charges_may_be_stable": true, "transition_levels": [{"charges": "0/-1", "above_valence_band_eV": 2.71, "below_conduction_band_eV": 3.97}]}, "ground_state": {"method": "r²SCAN", "program": "our DFT code", "energy_above_hull_meV_per_atom": 0, "magnetic_order": "none"}, "notes_on_the_results": {"notes": ["Charges from +1 to −1 were calculated, in a supercell of 90 atoms whose images lie 10.2 Å apart. There, at one mean-value k-point, away from Γ, VASP relaxed ten defect structures with PBEsol, and then, with r²SCAN, the best at each charge that the defect held. A relaxation stops, often at its first step in the second functional, once it is predicted to gain under 4 meV more in the first or 8 meV in the second, and that gain is counted. One that runs out of steps may have up to 50 meV left. The size correction (after Kumagai and Oba) uses a static permittivity of 8.8 to 9.4 by axis. Of two sites it is on the one that is lowest at a charge of −1, by 0.58 eV in PBEsol. Its other charges were started only there, and on another site its levels may differ.", "VASP then ran HSE06 on three of the defect's structures and on the perfect cell, with the atoms held. Those are the states that were stable in r²SCAN or might become so, and the hybrid hasn't tested any other charge. The valence-band top is the perfect cell's highest level, moved by r²SCAN's step from its k-point to the true top, and the gap of 6.7 eV is HSE06's by our DFT code.", "The study in r²SCAN has these doubts. At a charge of +1, but for the move of the valence-band top to HSE06's, holes are bound hardly more deeply than in the perfect crystal, if at all, and may lie on the host. So that charge isn't counted. Whether a charge more positive than 0 is stable isn't known, since that turns on an energy that this method can't give. The hybrid ran only on its structures, so a level beside a charge of +1 isn't settled here either.", "As the Fermi level rises through the gap, the defect's charge goes from 0 to −1. (0/−1) lies 2.71 eV above the valence-band top and 3.97 eV below the conduction-band bottom. No positive state was found to be stable in the gap (though the crossing (+1/0) lies only 0.03 eV inside the valence band).", "Counting from the valence-band top, the study from r²SCAN's energies, in the same gap, has (+1/0) at 0.45 eV; (0/−1) at 2.75 eV. Not all of that study's levels are settled.", "At a charge of −1, it has 2 Si at 1.65 Å, where O had 2 Si at 1.65 Å. At a charge of 0, with one unpaired electron and 76% of the atoms' spin on one N, it has 2 Si at 1.73 Å, where O had 2 Si at 1.65 Å.", "At a charge of +1, HSE06 leaves a force of 1.2 eV/Å, net of any in the perfect cell, on an atom of a localised state that misses being stable by 0.03 eV, so that state might gain up to some tenths of an eV by relaxing.", "HSE06 often makes so wide a gap too narrow, by a few tenths of an eV or, in the widest, by over 2 eV, so levels may lie further from one edge or both than is given, and one just inside the true gap may be missed."], "on_the_method": {"known_error": "Only two deep acceptors' levels were checked, which were 0.06 and 0.13 eV deeper than measured."}}, "run_times": {"this_property": ["Our DFT code, r²SCAN single point (30 atoms, 48 k-points): 14 s on 4 vCPUs (Intel Xeon 6975P-C).", "Our DFT code, HSE06 single point with band energies (30 atoms, 18 k-points, bands at 1 k-point): 97 s on 16 vCPUs (Intel Xeon).", "Our DFT code, r²SCAN single point with band energies (30 atoms, 75 k-points, bands at 4 k-points): 9 s on 16 vCPUs (Intel Xeon).", "Our DFT code, r²SCAN DFPT Γ-point phonons, permittivity and Born charges with their ground state (30 atoms, 48 k-points, further k-points of its own for the field's response): 2.6 min on 16 vCPUs (Intel Xeon).", "pydefect, finite-size charge corrections, 11 runs: 2 to 3 s each on 4 vCPUs, summing to 24 s.", "Its runs, timed or not, include those on the perfect crystal, and the semilocal search for the defect's structures."]}}